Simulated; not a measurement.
{"material": "Al0.67Sc0.33N with Ca on 4.17% of the cation sites and Si on 4.17% of the cation sites, stress-free", "series": ["Wurtzites with 2 Ca on cation sites and 2 Si on cation sites, in a cell of 48 formula units, stress-free: the host changes", "Al0.67Sc0.33N with 2 X on cation sites and 2 Si on cation sites, in a cell of 48 formula units, stress-free: the element X changes", "Al0.67Sc0.33N with 2 Ca on cation sites and 2 X on cation sites, in a cell of 48 formula units, stress-free: the element X changes", "Al0.67Sc0.33N with n Ca on cation sites and n Si on cation sites, in a cell of 48 formula units, stress-free: the number n changes"], "method": "Plane-wave PAW DFT in our DFT code, with static nuclei, in a neutral periodic cell of 48 formula units, Al28Sc16Si2Ca2N48. Structures were searched with the learned potential PET-MAD, which also proposed the steps, and relaxed on r²SCAN+rVV10's forces at the k-point (¼, ¼, ¼). Values in r²SCAN, PBEsol and LDA are each relaxed again in that functional, on its own lattice, and HSE06's are single points on the r²SCAN+rVV10 structures. Energies, gaps and charges are taken on four k-points that include Γ, after a search for lower electronic states, which also tries spin in the main method, and in the others if the gap is narrow. A gap is between the last filled and the first empty level there, a defect's included. The smooth cutoff is centred at 570 eV, or 510 eV in HSE06. The cell's size and c/a are free, and it keeps its hexagonal or cubic shape. The cations are in one fixed quasi-random arrangement. Coordinations are Hoppe's effective ones, with their weighted bond lengths. The layered structure is the wurtzite's own cell, relaxed with each column's mean buckling held at zero, so it needn't be a minimum. Rock salt and zinc blende have a quasi-random arrangement of their own. Two cells' levels are lined up by the mean electrostatic potential at their N atoms. There is no vibrational, surface or interface energy.", "known_errors": ["The checks against measurements give mean differences, for r²SCAN+rVV10 unless another method is named. Our marks were set beforehand. A value's is in brackets, and changes between compositions or stresses have to be within 50% of their size, with 80% going the right way.", "The lattice constant a, against AlScN and GaScN films: 0.8% off on 13 values (mark 1%); the changes are 31% off; 9 of 9 go the right way. This met our marks.", "The ratio c/a, against AlScN, AlBN, GaScN and ZnMgO films: 0.9% off on 20 values (mark 1.5%); the changes are 33% off; 12 of 12 go the right way. This met our marks.", "The HSE06 gap, against AlScN, AlBN, AlYN and ZnMgO films: 12% off on 13 values (mark 10%); the changes are 39% off; 7 of 8 go the right way. This missed our marks.", "The dopant's share past which rock salt is lower than wurtzite, against where it first appears in films: 33% off on 4 values (mark 25%). This missed our marks. It's 49% against 35 to 40% in AlScN, 37% against 58% in ZnMgO, and 19% against 30% in AlCrN.", "Other dopants weren't checked, nor the effects of vacancies or strain.", "VASP's r²SCAN+rVV10 differs by 1% on 7 energies (of 339 meV per formula unit on average).", "In undoped crystals, on 33 energies (of 350 meV per formula unit on average), the differences from the RPA are 3% for r²SCAN+rVV10, 5% for r²SCAN, 9% for PBEsol, 6% for LDA and 4% for HSE06.", "A doped cell's stress-free phases are searched twice, the second time harder. So a lower form may remain.", "Another quasi-random arrangement of the dopants changed 36 energies between phases by 5% on average, and 27 meV per formula unit at most."], "energy_over_the_wurtzite_phase_meV_per_formula_unit": {"layered hexagonal (held flat)": {"r²SCAN+rVV10": 85.2, "r²SCAN": 95.8, "PBEsol": 51.3, "LDA": 41.1, "HSE06": 84.7, "methods_agree_on_the_sign": "yes"}, "rock salt": {"r²SCAN+rVV10": 137.2, "r²SCAN": 182.4, "PBEsol": 62.8, "LDA": 39.0, "HSE06": 149.0, "methods_agree_on_the_sign": "yes"}, "zinc blende": {"r²SCAN+rVV10": 100.2, "r²SCAN": 99.0, "PBEsol": 96.2, "LDA": 99.9, "HSE06": 103.0, "methods_agree_on_the_sign": "yes"}}, "lowest_of_these": {"r²SCAN+rVV10": "wurtzite", "r²SCAN": "wurtzite", "PBEsol": "wurtzite", "LDA": "wurtzite", "HSE06": "wurtzite"}, "changes": {"from": "AlN with Sc on 33.3% of the cation sites, stress-free", "the layered hexagonal (held flat) phase's energy over the wurtzite phase's, in meV per formula unit": {"r²SCAN+rVV10": 9.6, "r²SCAN": 9.5, "PBEsol": 10.6, "LDA": 10.1, "HSE06": 10.6, "methods_agree_on_the_sign": "yes"}, "the rock salt phase's energy over the wurtzite phase's, in meV per formula unit": {"r²SCAN+rVV10": 35.3, "r²SCAN": 35.0, "PBEsol": 36.4, "LDA": 35.7, "HSE06": 40.0, "methods_agree_on_the_sign": "yes"}, "the zinc blende phase's energy over the wurtzite phase's, in meV per formula unit": {"r²SCAN+rVV10": -3.4, "r²SCAN": -3.1, "PBEsol": -2.7, "LDA": -3.3, "HSE06": -3.9, "methods_agree_on_the_sign": "yes"}, "the wurtzite phase's gap, in eV": {"r²SCAN+rVV10": -0.44, "r²SCAN": -0.47, "PBEsol": -0.34, "LDA": -0.31, "HSE06": -0.43, "methods_agree_on_the_sign": "yes"}, "the wurtzite phase's last filled and first empty levels, in eV": {"HSE06": [0.31, -0.11]}}, "phases": {"wurtzite": {"search": "PET-MAD relaxed 51 starts, of which 51 kept this phase, and r²SCAN+rVV10 refined 2.", "r²SCAN+rVV10": {"a_A": 3.278, "c_A": 5.033, "c_over_a": 1.535, "mean_u": 0.394, "least_and_most_buckling_of_a_column_A": [0.36, 0.64], "volume_per_cation_site_A3": 23.43, "by_element": {"Al": {"coordination": 3.9, "bond_A": 1.91, "bader_charge_e": 2.49}, "Sc": {"coordination": 4.0, "bond_A": 2.074, "bader_charge_e": 1.87}, "Si": {"coordination": 3.9, "bond_A": 1.785, "bader_charge_e": 3.12}, "Ca": {"coordination": 4.0, "bond_A": 2.245, "bader_charge_e": 1.42}, "N": {"coordination": 3.7, "bond_A": 1.944, "bader_charge_e": -2.27}}}, "r²SCAN": {"a_A": 3.281, "c_A": 5.05}, "PBEsol": {"a_A": 3.283, "c_A": 5.016}, "LDA": {"a_A": 3.26, "c_A": 4.961}, "gap_eV": {"r²SCAN+rVV10": 3.26, "r²SCAN": 3.28, "PBEsol": 2.85, "LDA": 2.83, "HSE06": 4.15}}, "layered hexagonal (held flat)": {"r²SCAN+rVV10": {"a_A": 3.463, "c_A": 4.28, "c_over_a": 1.236, "mean_u": 0.5, "least_and_most_buckling_of_a_column_A": [0.0, 0.0], "volume_per_cation_site_A3": 22.22, "by_element": {"Al": {"coordination": 4.6, "bond_A": 1.978, "bader_charge_e": 2.51}, "Sc": {"coordination": 4.8, "bond_A": 2.114, "bader_charge_e": 1.88}, "Si": {"coordination": 4.5, "bond_A": 1.874, "bader_charge_e": 3.09}, "Ca": {"coordination": 4.9, "bond_A": 2.257, "bader_charge_e": 1.39}, "N": {"coordination": 4.4, "bond_A": 2.015, "bader_charge_e": -2.27}}}, "r²SCAN": {"a_A": 3.469, "c_A": 4.286}, "PBEsol": {"a_A": 3.467, "c_A": 4.268}, "LDA": {"a_A": 3.439, "c_A": 4.229}, "gap_eV": {"r²SCAN+rVV10": 1.91, "r²SCAN": 1.93, "PBEsol": 1.52, "LDA": 1.46, "HSE06": 2.74}, "last_filled_and_first_empty_levels'_shifts_from_the_wurtzite_phase_eV": {"HSE06": [0.94, -0.46]}}, "rock salt": {"search": "PET-MAD relaxed 51 starts, of which 51 kept this phase, and r²SCAN+rVV10 refined 2.", "r²SCAN+rVV10": {"a_A": 4.246, "volume_per_cation_site_A3": 19.14, "by_element": {"Al": {"coordination": 5.7, "bond_A": 2.068, "bader_charge_e": 2.52}, "Sc": {"coordination": 5.8, "bond_A": 2.171, "bader_charge_e": 1.89}, "Ca": {"coordination": 5.9, "bond_A": 2.264, "bader_charge_e": 1.36}, "Si": {"coordination": 5.4, "bond_A": 1.948, "bader_charge_e": 3.06}, "N": {"coordination": 5.6, "bond_A": 2.095, "bader_charge_e": -2.28}}}, "r²SCAN": {"a_A": 4.253}, "PBEsol": {"a_A": 4.242}, "LDA": {"a_A": 4.206}, "gap_eV": {"r²SCAN+rVV10": 1.45, "r²SCAN": 1.49, "PBEsol": 0.99, "LDA": 0.91, "HSE06": 2.26}, "last_filled_and_first_empty_levels'_shifts_from_the_wurtzite_phase_eV": {"HSE06": [1.08, -0.81]}}, "zinc blende": {"search": "PET-MAD relaxed 51 starts, of which 51 kept this phase, and r²SCAN+rVV10 refined 2.", "r²SCAN+rVV10": {"a_A": 4.555, "volume_per_cation_site_A3": 23.62, "by_element": {"Al": {"coordination": 4.0, "bond_A": 1.913, "bader_charge_e": 2.48}, "Sc": {"coordination": 3.9, "bond_A": 2.072, "bader_charge_e": 1.86}, "Ca": {"coordination": 4.0, "bond_A": 2.249, "bader_charge_e": 1.41}, "Si": {"coordination": 4.0, "bond_A": 1.787, "bader_charge_e": 3.12}, "N": {"coordination": 3.7, "bond_A": 1.949, "bader_charge_e": -2.26}}}, "r²SCAN": {"a_A": 4.562}, "PBEsol": {"a_A": 4.555}, "LDA": {"a_A": 4.518}, "gap_eV": {"r²SCAN+rVV10": 2.74, "r²SCAN": 2.77, "PBEsol": 2.31, "LDA": 2.31, "HSE06": 3.52}, "last_filled_and_first_empty_levels'_shifts_from_the_wurtzite_phase_eV": {"HSE06": [0.13, -0.5]}}}, "r²SCAN+rVV10_structure_of_the_wurtzite_phase": {"cell_A": [[9.835, 0.0, 0.0], [0.0, 11.357, 0.0], [0.0, 0.0, 10.067]], "fractional_positions": {"Al": "0.9993 0.0087 0.0028; 0.1654 0.2401 0.9991; 0.9971 0.1598 0.2505; 0.9934 0.0065 0.5018; 0.1533 0.2539 0.5020; 0.9953 0.1695 0.7544; 0.1592 0.9254 0.2555; 0.9926 0.4915 0.5171; 0.9948 0.6710 0.7378; 0.1609 0.9253 0.7516; 0.3333 0.1709 0.2631; 0.5056 0.4111 0.2654; 0.5095 0.2478 0.4996; 0.3366 0.4916 0.0034; 0.5003 0.7559 0.9978; 0.5084 0.9220 0.2598; 0.5118 0.7513 0.5060; 0.5016 0.9138 0.7451; 0.8368 0.2390 0.9988; 0.6679 0.1626 0.2581; 0.6734 0.9988 0.5044; 0.8331 0.2481 0.5031; 0.6726 0.1639 0.7491; 0.8317 0.9244 0.2566; 0.6808 0.5021 0.5055; 0.8310 0.7544 0.5151; 0.6751 0.6770 0.7513; 0.8386 0.9265 0.7487", "Sc": "0.1604 0.4039 0.2416; 0.0006 0.4916 0.9768; 0.1625 0.7559 0.9867; 0.1642 0.7555 0.5071; 0.3282 0.9982 0.0120; 0.4988 0.2505 0.0018; 0.3350 0.9997 0.4806; 0.3312 0.1630 0.7368; 0.5028 0.4133 0.7307; 0.3388 0.6735 0.2337; 0.3262 0.4960 0.4864; 0.3361 0.6642 0.7522; 0.6661 0.9985 0.9956; 0.8294 0.4056 0.2528; 0.8343 0.7627 0.9893; 0.6644 0.6745 0.2533", "Si": "0.1624 0.4066 0.7560; 0.8373 0.4052 0.7535", "Ca": "0.9958 0.6663 0.2599; 0.6660 0.5025 0.9897", "N": "0.9967 0.0021 0.1944; 0.1658 0.2276 0.1890; 0.9949 0.1683 0.4429; 0.1429 0.4115 0.4466; 0.0000 0.0108 0.6902; 0.1470 0.2619 0.6935; 0.0018 0.1677 0.9424; 0.1807 0.4013 0.9326; 0.9940 0.4846 0.1757; 0.1748 0.7733 0.1924; 0.9878 0.6557 0.4959; 0.1465 0.9263 0.4418; 0.0002 0.4803 0.7132; 0.1600 0.7596 0.7161; 0.9959 0.6634 0.9264; 0.1526 0.9324 0.9373; 0.3373 0.0057 0.2314; 0.5019 0.2475 0.2171; 0.3286 0.1875 0.4566; 0.5169 0.4135 0.4648; 0.3322 0.9853 0.6902; 0.5155 0.2380 0.6876; 0.3244 0.1660 0.9422; 0.4780 0.4122 0.9277; 0.3443 0.4852 0.1995; 0.5019 0.7726 0.1845; 0.3476 0.6751 0.4519; 0.5212 0.9102 0.4471; 0.3001 0.4861 0.6930; 0.5133 0.7514 0.6917; 0.3434 0.6559 0.9631; 0.4903 0.9103 0.9315; 0.6658 0.0051 0.2058; 0.8315 0.2304 0.1885; 0.6722 0.1637 0.4487; 0.8353 0.4115 0.4614; 0.6700 0.0009 0.6961; 0.8341 0.2544 0.6929; 0.6759 0.1706 0.9349; 0.8403 0.3884 0.9220; 0.6564 0.4956 0.2164; 0.8220 0.7733 0.1924; 0.6740 0.6667 0.4641; 0.8358 0.9183 0.4503; 0.7009 0.5016 0.7027; 0.8342 0.7622 0.7036; 0.6567 0.6900 0.9337; 0.8474 0.9362 0.9328"}}, "run_times": ["one phase's search with PET-MAD, and its r²SCAN+rVV10 relaxations in our DFT code, 6 runs (96 atoms): 117 to 467 s each on 8 vCPUs (AMD EPYC, Intel Xeon).", "one route's r²SCAN+rVV10 relaxations and elastic bands in our DFT code, with starts and steps from PET-MAD (96 atoms): 838 s on 8 vCPUs (AMD EPYC).", "r²SCAN+rVV10 single points in our DFT code, with a search for lower electronic states and Bader charges (96 atoms): 920 s on 8 vCPUs (Intel Xeon).", "the phases, bands and saddle relaxed again in r²SCAN, in our DFT code, with steps from PET-MAD (96 atoms): 1,690 s on 8 vCPUs (Intel Xeon).", "r²SCAN single points in our DFT code, with a search for lower electronic states (96 atoms): 207 s on 8 vCPUs (AMD EPYC).", "the phases, bands and saddle relaxed again in PBEsol, in our DFT code, with steps from PET-MAD (96 atoms): 359 s on 8 vCPUs (AMD EPYC).", "PBEsol single points in our DFT code, with a search for lower electronic states (96 atoms): 84 s on 8 vCPUs (Intel Xeon).", "the phases, bands and saddle relaxed again in LDA, in our DFT code, with steps from PET-MAD (96 atoms): 506 s on 8 vCPUs (AMD EPYC).", "LDA single points in our DFT code, with a search for lower electronic states (96 atoms): 73 s on 8 vCPUs (AMD EPYC).", "HSE06 single points in our DFT code, with a search for lower electronic states (96 atoms): 38 s on one H100."]}